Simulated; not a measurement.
{"formula": "Cs2RbPaSe4", "space_group": "P2/m", "property": "lattice thermal conductivity", "of": {"temperature_K": 300}, "method": {"name": "the phonons' Boltzmann equation with three-phonon, four-phonon and isotope scattering, and wave-like tunnelling between branches, on forces from r²SCAN+rVV10", "program": "The DFT code, phono3py 4.13 and FourPhonon 1.3, with our own scripts for the force constants", "known_error": "In our test of r²SCAN near 300 K on 7 crystals with such strongly damped phonons, it was typically a factor of 1.4 from the measured value, and mostly too low."}, "notes": ["Cs and Rb are ordered here on sites with like surroundings, over which a real sample may mix them at random. The conductivity is the ordered model's. Scattering by disorder is left out, so the disordered alloy's may be several times lower, above all where it mixes unlike masses.", "The conductivity is a mean over directions, for the perfect lattice as it is at 0 K, whether or not that survives to this temperature.", "The force constants were fitted to the forces in 178 randomly displaced supercells, with Born charges found by perturbation theory with r²SCAN.", "The strongest bonds set the cubic forces' share, which says little of a loosely held atom.", "The carriers' medians are weighted by the heat that each mode carries, and that of the free path needn't be the product of the other two. These medians follow whichever modes still carry the heat, so more scattering can raise them.", "Branches are counted from the lowest at each wavevector.", "The phonons' mesh has 1,377 wavevectors, and a listed mode's share of the heat is that of all its equivalent wavevectors together. The modes nearest Γ also stand for the longer waves that the mesh misses, so their shares, and those of the lowest frequencies, depend on the mesh. The four-phonon rates are sampled at random, so the lifetime and share of a mode that is scattered mostly that way can be far off.", "Tunnelling between branches is in the conductivity, and is left out of the shares of the heat and of the medians.", "An element's sites are numbered in the order in which the structure lists them.", "Pa is taken as one isotope, and the defects that radioactive decay leaves in a real crystal, which lower its conductivity, are left out.", "Wavevectors q are in the reciprocal axes of the conventional cell.", "The vibrations are calculated without spin–orbit coupling, which can shift them with such heavy atoms.", "The remaining notes are on the crystal's structure and ground state.", "Few compounds of Pa have been made, so a missing competing phase is likelier than usual.", "The gap in r²SCAN+rVV10 is typically 20 to 30% too narrow, by our tests.", "With spin–orbit coupling a gap in r²SCAN+rVV10 is usually too narrow, so it needn't be nearer the real one than the gap without."], "caution": "Some of these results are doubtful; see the notes after them.", "values": {"conductivity_W_per_m_K": 0.69, "conductivity_by_axis_W_per_m_K": {"a": 0.56, "b": 0.86, "c": 0.63}, "isotopically_pure_conductivity_W_per_m_K": 0.69, "conductivity_in_100_nm_grains_W_per_m_K": 0.62, "conductivity_by_axis_within_one_100_nm_grain_W_per_m_K": {"a": 0.47, "b": 0.83, "c": 0.53}, "frequency_below_which_heat_is_carried_in_100_nm_grains_cm-1": {"50%": 60, "90%": 148}, "percent_of_heat_by_the_lowest_three_branches_in_100_nm_grains": 28, "lattice_thermal_diffusivity_mm2_per_s": 0.62, "isochoric_heat_capacity_MJ_per_m3_K": 1.1, "heat_carriers": {"median_free_path_nm": 3.6, "median_speed_km_per_s": 1.2, "median_lifetime_ps": 3.2, "percent_of_heat_capacity_that_carries_half_the_heat": 7.1}, "frequency_below_which_heat_is_carried_cm-1": {"50%": 55, "90%": 147}, "percent_of_heat_by_frequency_cm-1": {"0 to 20": 18, "20 to 40": 20, "40 to 60": 16, "60 to 80": 14, "80 to 100": 8, "100 to 120": 4, "120 to 140": 6, "140 to 160": 6, "160 to 180": 4, "over 180": 3}, "percent_of_heat_by_branch": {"1": 5, "2": 20, "3": 9, "4": 6, "5": 5, "6": 5, "7 to 24": 51}, "modes_that_carry_the_most_heat": [{"branch": 2, "at": "q = (1/9, 0, −1/9)", "equivalent_wavevectors": 2, "frequency_cm-1": 9, "speed_km_per_s": 1.6, "lifetime_ps": 210, "percent_of_heat": 3.6}, {"branch": 1, "at": "q = (1/9, 0, −1/9)", "equivalent_wavevectors": 2, "frequency_cm-1": 8, "speed_km_per_s": 1.5, "lifetime_ps": 160, "percent_of_heat": 2.3}, {"branch": 3, "at": "q = (0, 0, 1/9)", "equivalent_wavevectors": 2, "frequency_cm-1": 14, "speed_km_per_s": 3.0, "lifetime_ps": 20, "percent_of_heat": 1.1}, {"branch": 3, "at": "q = (1/9, 0, 0)", "equivalent_wavevectors": 2, "frequency_cm-1": 13, "speed_km_per_s": 2.7, "lifetime_ps": 21, "percent_of_heat": 1.0}, {"branch": 2, "at": "q = (0, 1/17, 1/9)", "equivalent_wavevectors": 4, "frequency_cm-1": 11, "speed_km_per_s": 1.7, "lifetime_ps": 24, "percent_of_heat": 0.8}, {"branch": 2, "at": "q = (1/9, 1/17, 0)", "equivalent_wavevectors": 4, "frequency_cm-1": 11, "speed_km_per_s": 1.6, "lifetime_ps": 26, "percent_of_heat": 0.7}, {"branch": 2, "at": "q = (1/9, 1/17, 1/9)", "equivalent_wavevectors": 4, "frequency_cm-1": 14, "speed_km_per_s": 1.8, "lifetime_ps": 18, "percent_of_heat": 0.5}, {"branch": 2, "at": "q = (1/9, 1/17, −1/9)", "equivalent_wavevectors": 4, "frequency_cm-1": 13, "speed_km_per_s": 1.9, "lifetime_ps": 14, "percent_of_heat": 0.5}], "heat_capacity_weighted_anharmonic_linewidth_percent_of_frequency": 6.4, "that_linewidth_without_four_phonon_scattering_percent": 3.2, "cubic_forces_at_classical_thermal_displacements_percent_of_harmonic": 23, "four_phonon_percent_of_heat_carrying_phonons_scattering": 21, "tunnelling_percent_of_conductivity": 15}, "structure": {"cell": {"a": 8.201, "b": 4.399, "c": 8.574, "beta": 107.31}, "sites": [["Cs", "1a", 0, 0, 0], ["Cs", "1e", 0.5, 0.5, 0], ["Rb", "1f", 0, 0.5, 0.5], ["Pa", "1g", 0.5, 0, 0.5], ["Se", "2m", 0.295, 0, 0.6919], ["Se", "2n", 0.3081, 0.5, 0.3141]], "relaxed_in": "r²SCAN+rVV10", "starting_structure": "a calculated one from the Alexandria database"}, "ground_state": {"method": "r²SCAN+rVV10", "program": "dft", "energy_above_hull_meV_per_atom": 0, "magnetic_order": "none"}, "notes_on_the_results": {"notes": ["The conductivity would be 38% higher without four-phonon scattering, and 1% lower in the relaxation-time approximation.", "Our own correction for the longest sound waves, which phono3py's mesh samples poorly, gives 5% of the conductivity.", "The grains' walls are taken to scatter every phonon. The conductivity in grains includes 0.10 W/(m K) of tunnelling, which was calculated again with the walls' scattering added to the modes' widths. The values by axis within one grain include tunnelling.", "Tunnelling isn't calculated again for the mean values without four-phonon scattering and with one isotope of each element, but is held at 0.10 W/(m K).", "By the fitted force constants, the lowest optical mode at Γ is 18 cm⁻¹, with 80% of its kinetic energy on Cs (75% on Cs1) and 10% on Se; and the lowest mode of the waves that double the cell, at q = (1/2, 1/2, 1/2), is 14 cm⁻¹, with 98% of its kinetic energy on Cs (93% on Cs1). Under 40 cm⁻¹ the fit can be off by tens of cm⁻¹, and can hide a weak instability. A mode can be low because its atoms are heavy, so these shares needn't show which atom is held most loosely.", "At 300 K its phonons are strongly damped. Heat then also shifts their frequencies, which is left out, and can change the value by a third or more.", "A separate calculation of its harmonic spectrum, by frozen waves, found no imaginary mode at its own wavevectors."]}, "run_times": {"this_property": ["Drawing of randomly displaced supercells: 2 s on 4 vCPUs (Intel Xeon).", "r²SCAN+rVV10 single point, 102 runs: from 7 s (40 atoms, 4 k-points) to 35 s (40 atoms, 8 k-points) on 16 vCPUs, summing to 24 min.", "r²SCAN+rVV10 single point, 80 runs: from 27 s (32 atoms, 4 k-points) to 57 s (24 atoms, 2×2×2 k-mesh) on 4 vCPUs (Intel Xeon), summing to 55 min.", "r²SCAN DFPT permittivity and Born charges with their ground state (8 atoms, 80 k-points, 96-point k-mesh for the field's response in a reduced basis, 240-point k-mesh for the sum of the electric susceptibility): 1.8 min on 16 vCPUs (AMD EPYC).", "phono3py and FourPhonon, phonon Boltzmann transport with three-phonon scattering and randomly sampled four-phonon processes, after a fit of force constants to given forces (8 atoms, 1,377 three-phonon q-points): 9.8 min on 16 vCPUs (AMD EPYC).", "Together these used 13 vCPU-hours."]}}